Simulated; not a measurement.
{"formula": "RbTbMo2O8", "space_group": "P-3m1", "property": "refractive index and optical absorption", "method": {"name": "r²SCAN by independent particles, moved to HSE06's gap, without excitons, local fields, phonons or spin–orbit coupling", "program": "our DFT code", "known_error": "We have no test with 4f electrons held in the core, and in our tests on 54 other crystals with direct gaps over 1.2 eV, it missed the refractive index measured below the gap by 3% on average."}, "notes": ["The 4f electrons of Tb are held in the core, so every transition from or to them is missing, and the real crystal can absorb light below these onsets.", "The onsets share the error of HSE06's gap. In our tests on 35 oxides of early transition metals to which it gave over 4 eV, HSE06's gap was always wider than the measured one, mostly an edge of absorption, by 1.0 eV on average.", "The remaining notes are on the crystal's structure and ground state.", "Tb is calculated as trivalent, with its 4f electrons held in the core, so their moment and levels are left out. Its PAW file is pslibrary's, regenerated with an added f projector that was set by agreement with VASP.", "Tb's filled 4f level can really lie above the anions' bands, and narrow the gap greatly.", "The gap in r²SCAN is usually too narrow, unless a real 4f level lies inside it."], "caution": "The crystal's structure or ground state is in some doubt; see the notes after the results.", "values": {"refractive_index_at_long_wavelengths": 1.78, "electronic_permittivity": 3.17, "refractive_index_at_589_nm": 1.82, "refractive_index_at_589_nm_by_polarisation": {"across c": 1.8, "along c": 1.84}, "birefringence_at_long_wavelengths": 0.042, "birefringence_at_589_nm": 0.043, "abbe_number": 31, "onset_of_direct_absorption_at_1_per_μm_eV": 5.63, "onset_above_band_gap_eV": 0.08, "onset_of_direct_absorption_at_10_per_μm_eV": 5.76, "direct_absorption_at_589_nm_per_μm": 0, "efficiency_of_an_ideal_solar_cell_0.5_μm_thick_by_direct_absorption_percent": 0.0}, "structure": {"cell": {"a": 5.986, "c": 7.722}, "sites": [["Rb", "1a", 0, 0, 0], ["Tb", "1b", 0, 0, 0.5], ["Mo", "2d", "1/3", "2/3", 0.244], ["O", "2d", "1/3", "2/3", 0.0212], ["O", "6i", 0.1707, 0.8293, 0.3187]], "relaxed_in": "r²SCAN", "starting_structure": "a calculated one from the Open Quantum Materials Database"}, "ground_state": {"method": "r²SCAN", "program": "our DFT code", "energy_above_hull_meV_per_atom": 25, "magnetic_order_without_4f_moments": "none"}, "notes_on_the_results": {"notes": ["Every transition is moved up by 1.05 eV, which makes the least direct gap 5.57 eV, as in HSE06. The band gap in HSE06 is 5.55 eV, and without phonons nothing is absorbed between the two.", "The transition across r²SCAN's least direct gap, at Γ, is forbidden or nearly so: its Kane energy 2|p|²/m is under 0.01 eV. The first transition at that point whose mean Kane energy is 1 eV or more lies 0.07 eV higher.", "The polarisations' onsets lie close together: their spread, from where one reaches 1 per μm to where all do, is 0.02 eV.", "Up to 13 eV, the mean ε₂, smoothed by 0.1 eV, has peaks of 6.4 at 6.3 eV, 3.9 at 8.8 eV and 3.1 at 11.0 eV.", "The remaining notes are on the crystal's structure and ground state.", "The crystal lies 25 meV per atom above another structure of this formula, one built by analogy with a form of RbPrMo₂O₈, in space group P4/nnc."]}, "run_times": {"this_property": ["Our DFT code, HSE06 single point with band energies (12 atoms, 36 k-points, bands at 3 k-points): 1.7 min on 16 vCPUs (Intel Xeon).", "Our DFT code, r²SCAN single point with independent-particle optics (12 atoms, 100 k-points, 110 bands, k·p interpolation between the k-points): 60 s on 4 vCPUs (Intel Xeon).", "Our DFT code, r²SCAN single point with independent-particle optics (12 atoms, 100 k-points, 1 k-point for the optics, 43 empty bands): 23 s on 4 vCPUs (Intel Xeon).", "Together these used 33 vCPU-minutes."]}}